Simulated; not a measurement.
{"formula": "Na3Sm2TbTe6", "space_group": "C2/m", "property": "band gap", "method": {"name": "HSE06, without phonons or spin–orbit coupling, but for the values that name the coupling", "program": "our DFT code", "known_error": "In our tests on six semiconductors with 4f electrons in the core, HSE06's gap was narrower than the measured one, mostly an edge of absorption, by 0.35 eV on average and by up to 0.6."}, "notes": ["HSE06's band edges were sought on its k-mesh, at points where the ground state's bands lie at or near their edges, and where its own levels pointed to a narrower gap. So a place that symmetry doesn't fix is usually taken from those bands, and is only rough.", "Real 4f levels can lie within the gap, and absorb light below it.", "Coordinates of k are in the reciprocal axes of the conventional cell.", "The remaining notes are on the crystal's structure and ground state.", "Sm and Tb are calculated as trivalent, with their 4f electrons held in the core, so those moments and levels are left out. Their PAW files are pslibrary's, regenerated with an added f projector that was set by agreement with VASP.", "Sm's empty 4f level may really lie below the conduction band, and narrow the gap.", "The ground state's values with spin–orbit coupling are our DFT code's without it, plus the changes that VASP finds in r²SCAN, since our DFT code can't add it with our PAW files that hold 4f electrons in the core."], "caution": "The crystal's structure or ground state is in some doubt; see the notes after the results.", "structure": {"cell": {"a": 7.696, "b": 13.33, "c": 7.862, "beta": 109.04}, "sites": [["Na", "2a", 0, 0, 0], ["Na", "4g", 0, 0.3322, 0], ["Sm", "4h", 0, 0.1665, 0.5], ["Tb", "2d", 0, 0.5, 0.5], ["Te", "4i", 0.25, 0, 0.7389], ["Te", "8j", 0.2444, 0.3351, 0.7388]], "relaxed_in": "r²SCAN+rVV10", "starting_structure": "a calculated one from the Alexandria database"}, "values": {"band_gap_eV": 1.72, "gap_type": "indirect", "valence_top_at": "Γ", "conduction_bottom_at": "zone-boundary point k = (0, 1, 0)", "least_direct_gap_eV": 2.34, "least_direct_gap_at": "near k = (0, 0.79, 0)", "band_gap_with_spin_orbit_eV": 1.42, "least_direct_gap_with_spin_orbit_eV": 2.21}, "ground_state": {"method": "r²SCAN+rVV10", "program": "our DFT code", "energy_above_hull_meV_per_atom": 0, "band_gap_eV": 1.39, "band_gap_with_spin_orbit_eV": 1.08, "magnetic_order_without_4f_moments": "none"}, "notes_on_the_results": {"notes": ["The gap with spin–orbit coupling is HSE06's, less the 0.30 eV that the coupling takes from the gap in VASP's r²SCAN on this structure. That is only an estimate, and may be too wide, since VASP's band edges weren't searched for. The least direct gap with it is estimated in the same way. The coupling can't be added in our DFT code, since our PAW files with 4f electrons in the core are only scalar-relativistic.", "The remaining notes are on the crystal's structure and ground state.", "The ground state's band edges weren't searched for again with spin–orbit coupling, so its gap with that may be too wide."]}, "run_times": {"this_property": ["Our DFT code, HSE06 single point with band energies (12 atoms, 36 k-points, bands at 4 k-points): 9.6 min on 16 vCPUs (AMD EPYC)."]}}